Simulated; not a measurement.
{"formula": "CrTiSnO6", "space_group": "P4_2nm", "property": "band gap and magnetic moments under pressure", "method": {"name": "r²SCAN+U (U = 1 eV on Cr and 1.4 eV on Ti), from cells of slightly less and more volume with the shape and atoms relaxed, at 0 K", "program": "dft", "known_error": "In our tests of r²SCAN on nine mostly stiff crystals without moments, the gap's dE/d ln V was on average 1.0 eV from the measured one and its dE/dP 7 meV per GPa, though a soft crystal's error per GPa can be many times that, and those tests say nothing of a magnet's slopes."}, "notes": ["The slopes leave out spin–orbit coupling, which can change them.", "The remaining notes are on the crystal's structure and ground state.", "r²SCAN+U can choose the wrong magnetic order, or give one to a crystal that really has none."], "caution": "Some of these results are doubtful; see the notes after them.", "structure": {"cell": {"a": 4.584, "c": 9.134}, "sites": [["Cr", "2a", 0, 0, 0], ["Ti", "2a", 0, 0, 0.3295], ["Sn", "2a", 0, 0, 0.6675], ["O", "4c", 0.1868, 0.1868, 0.166], ["O", "4c", 0.1991, 0.1991, 0.8433], ["O", "4c", 0.2078, 0.2078, 0.4952]], "relaxed_in": "r²SCAN+U (U = 1 eV on Cr and 1.4 eV on Ti)", "starting_structure": "a calculated one from the Alexandria database"}, "values": {"gap_slope_with_pressure_meV_per_GPa": 5.2, "gap_slope_with_log_volume_eV": -1.19, "least_direct_gap_slope_with_log_volume_eV": -1.3, "log_moment_slope_with_log_volume": 0.83, "hydrostatic_bulk_modulus_GPa": 230}, "ground_state": {"method": "r²SCAN+U", "program": "dft", "energy_above_hull_meV_per_atom": 67, "band_gap_eV": 0.54, "band_gap_with_spin_orbit_eV": 0.54, "magnetic_order": "ferromagnetic", "kind_of_order_is_decided_in_this_method": false}, "notes_on_the_results": {"notes": ["With 2% less and more volume (steps of 0.02 in ln V), and the shape and atoms relaxed, in the same magnetic order, the pressure changes by +4.83 and −4.37 GPa, which is a bulk modulus of 230 GPa. Each 1% of volume changes a by 0.38% and c by 0.24%.", "The r²SCAN+U gap changes by +22 meV when squeezed and by −26 meV when stretched, so dE/d ln V is −1.19 eV and dE/dP is 5.2 meV per GPa.", "The least direct gap changes by +24 meV when squeezed and by −28 meV when stretched, so its dE/d ln V is −1.30 eV and its dE/dP is 5.6 meV per GPa.", "The integral of the spin density's size, which is 0.28 μB per atom, changes by −1.55% when squeezed and by +1.75% when stretched, so d ln m/d ln V is 0.83. The net moment doesn't change.", "Its elastic constants didn't settle whether the structure is mechanically stable, and these results are for it with its symmetry kept.", "The remaining notes are on the crystal's structure and ground state.", "The magnetic order is undecided, since the lowest states are too close to rank with confidence.", "The gap depends on the order: in r²SCAN+U and on the same k-points, another state, with opposed spins and no net moment, has a gap that is 0.28 eV wider.", "In our tests on oxides of tetravalent or pentavalent Cr, so narrow a gap in r²SCAN with a U was typically a quarter of HSE06's. So it may be several times too narrow, though the only one that we could set against measurement was too wide."]}, "run_times": {"this_property": ["r²SCAN+U relaxation in a fixed cell, 5 runs (18 atoms, 192 k-points, spin-polarised): from 19 s (1 step) to 47 s (5 steps) on 16 vCPUs (AMD EPYC), summing to 2.7 min.", "r²SCAN+U single point with band energies, 3 runs (18 atoms, 192 k-points, spin-polarised): from 18 s (bands at 33 k-points) to 23 s (bands at 32 k-points) on 16 vCPUs (AMD EPYC), summing to 61 s.", "Together these used 59 vCPU-minutes."]}}